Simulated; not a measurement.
{"formula": "Ti6Pd5Zn", "space_group": "Cmmm", "property": "magnetic ground state among collinear orders", "method": {"name": "r²SCAN", "program": "dft", "known_error": "On metals with no moment on V to Ni or in an f shell in our tests, it told rightly whether a magnet has a net moment or is an antiferromagnet in 4 of 7, gave moments to 7 of 18 that have no magnetic order, and made weak magnets' moments several times too large. Its competing phases and elements may have used any of our builds. Put on one zero, their energies agreed within 0.13 meV per atom in nine of ten, but about one magnetic run in fifty ended in another state."}, "notes": ["The moments are spins alone, and a site's is that within a sphere whose radius is about 0.4 of its atom's shortest bond.", "A label such as Ti1 counts that element's sites, in the structure's order.", "r²SCAN can give a metal moments that are too large, or that the real one lacks, and can choose the wrong order."], "caution": "Some of these results are doubtful; see the notes after them.", "values": {"magnetic_order": "antiferromagnetic", "kind_of_order_is_decided_in_this_method": true, "net_moment_μB_per_formula_unit": 0.0, "site_moments_μB": {"Ti1": [0.64, -0.64], "Ti2": [0.67, -0.67]}, "list_of_orders": [{"order": "the ground state's order (spins opposed in none of the Ti1–Ti2 pairs at 2.82 Å, none of the Ti2–Ti2 pairs at 2.82 Å, all of the Ti1–Ti1 pairs at 3.87 Å and all of the Ti2–Ti2 pairs at 3.89 Å)", "energy_meV_per_magnetic_atom": -6.2}, {"order": "spins opposed in none of the Ti1–Ti2 pairs at 2.82 Å, none of the Ti2–Ti2 pairs at 2.82 Å, none of the Ti1–Ti1 pairs at 3.87 Å and half of the Ti2–Ti2 pairs at 3.89 Å", "energy_meV_per_magnetic_atom": -3.3}, {"order": "spins opposed in none of the Ti1–Ti2 pairs at 2.82 Å, none of the Ti2–Ti2 pairs at 2.82 Å, all of the Ti1–Ti1 pairs at 3.87 Å and half of the Ti2–Ti2 pairs at 3.89 Å", "energy_meV_per_magnetic_atom": -2.5}, {"order": "parallel spins", "energy_meV_per_magnetic_atom": 0}, {"order": "spins opposed in all of the Ti1–Ti2 pairs at 2.82 Å, none of the Ti2–Ti2 pairs at 2.82 Å, all of the Ti1–Ti1 pairs at 3.87 Å and half of the Ti2–Ti2 pairs at 3.89 Å (0.5 μB on Ti)", "energy_meV_per_magnetic_atom": 30}]}, "structure": {"cell": {"a": 3.983, "b": 11.973, "c": 7.764}, "sites": [["Ti", "4k", 0, 0, 0.2485], ["Ti", "8n", 0, 0.3331, 0.2494], ["Pd", "2b", 0.5, 0, 0], ["Pd", "4i", 0, 0.1669, 0], ["Pd", "4j", 0, 0.164, 0.5], ["Zn", "2c", 0.5, 0, 0.5]], "relaxed_in": "r²SCAN", "starting_structure": "a calculated one from the Alexandria database"}, "ground_state": {"method": "r²SCAN", "program": "dft", "energy_above_hull_meV_per_atom": 47}, "notes_on_the_results": {"notes": ["By their coarse meshes of k-points, the list's energies can be several meV off.", "Spins are parallel out to 2.82 Å, and opposed in all of the Ti1–Ti1 pairs at 3.86 Å and in all of the Ti2–Ti2 pairs at 3.87 Å. The spins form alternating (001) layers, 3.9 Å apart.", "This is the lowest state found from 33 collinear starts. The list's distances and energies, per Ti, are from rougher runs with fewer k-points, on the structure relaxed from parallel spins. With the two compared states relaxed and with the full k-points, this state lies 5.3 meV per Ti below parallel spins. The list leaves out further states, from +11.1 up."]}}